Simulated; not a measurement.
{"formula": "Ga2SbAs", "space_group": "I-42d", "property": "Raman spectrum", "method": {"name": "harmonic modes at Γ, from force constants by displacements in r²SCAN+rVV10, and Born charges and Raman tensors by perturbation theory in r²SCAN, with Placzek's formula for a powder's areas at 532 nm and 300 K, off resonance", "program": "The DFT code, with our own scripts for the modes, their symmetries and their areas", "known_error": "In our tests on 40 insulators, half of 110 measured Raman lines were met within 1.4%, and nine in ten within 7%."}, "notes": ["Strongest means of largest area. Widths aren't calculated, and a narrow line may stand taller.", "Only a few kinds of bond are examined in naming a mode's motion, so it may also stretch others.", "The values leave out spin–orbit coupling.", "The remaining notes are on the crystal's structure and ground state.", "Without spin–orbit coupling, a narrow gap in r²SCAN+rVV10 of a compound of Sb, Te, Hg or Tl can be too wide as well as too narrow.", "With spin–orbit coupling a gap in r²SCAN+rVV10 is usually too narrow, so it needn't be nearer the real one than the gap without."], "caution": "Some of these results are doubtful; see the notes after them.", "structure": {"cell": {"a": 5.88, "c": 11.717}, "sites": [["Ga", "8d", 0.2749, 0.25, 0.125], ["Sb", "4a", 0, 0, 0], ["As", "4b", 0, 0, 0.5]], "relaxed_in": "r²SCAN+rVV10", "starting_structure": "a calculated one from the Alexandria database"}, "values": {"lines_allowed_by_symmetry": 13, "strongest_line_cm-1": null, "strongest_line_percent_of_area": null, "strongest_line_efficiency_1e-9_per_cm_per_sr": null, "total_efficiency_1e-9_per_cm_per_sr": null, "lines": [{"frequency_cm-1": 66, "symmetry": "E", "area_percent_of_strongest": null, "kinetic_energy_and_motion": "Ga 47%, Sb 41%"}, {"frequency_cm-1": 90, "symmetry": "E", "area_percent_of_strongest": null, "kinetic_energy_and_motion": "Ga 59%, As 25%, Sb 16%"}, {"frequency_cm-1": 95, "symmetry": "B1", "area_percent_of_strongest": null, "kinetic_energy_and_motion": "Sb 46%, Ga 41%"}, {"frequency_cm-1": 96, "symmetry": "B2", "area_percent_of_strongest": null, "kinetic_energy_and_motion": "Ga 46%, Sb 28%, As 26%"}, {"frequency_cm-1": 168, "symmetry": "E", "area_percent_of_strongest": null, "kinetic_energy_and_motion": "Sb 50%, As 43%"}, {"frequency_cm-1": 189, "symmetry": "B1", "area_percent_of_strongest": null, "kinetic_energy_and_motion": "Sb 50%, As 33%, Ga 17%; stretches Ga–Sb"}, {"frequency_cm-1": 192, "symmetry": "A1", "area_percent_of_strongest": null, "kinetic_energy_and_motion": "Ga 100%"}, {"frequency_cm-1": 218, "symmetry": "E", "area_percent_of_strongest": null, "kinetic_energy_and_motion": "Ga 53%, Sb 44%; stretches Ga–Sb"}, {"frequency_cm-1": 220, "symmetry": "B2", "area_percent_of_strongest": null, "kinetic_energy_and_motion": "Ga 63%, Sb 35%; stretches Ga–Sb"}, {"frequency_cm-1": 236, "symmetry": "B1", "area_percent_of_strongest": null, "kinetic_energy_and_motion": "As 54%, Ga 41%; stretches Ga–As"}, {"frequency_cm-1": 240, "symmetry": "E", "area_percent_of_strongest": null, "kinetic_energy_and_motion": "Ga 48%, As 40%; stretches Ga–As and Ga–Sb"}, {"frequency_cm-1": 257, "symmetry": "B2", "area_percent_of_strongest": null, "kinetic_energy_and_motion": "As 50%, Ga 49%; stretches Ga–As"}, {"frequency_cm-1": 258, "symmetry": "E", "area_percent_of_strongest": null, "kinetic_energy_and_motion": "As 53%, Ga 46%; stretches Ga–As"}], "optical_modes_by_where_symmetry_allows_them": {"Raman": "A1 + 3B1", "Raman and infrared": "3B2 + 6E", "neither Raman nor infrared": "2A2"}, "mean_electronic_permittivity": 13.5}, "ground_state": {"method": "r²SCAN+rVV10", "program": "dft", "energy_above_hull_meV_per_atom": 17, "magnetic_order": "none"}, "notes_on_the_results": {"notes": ["In r²SCAN+rVV10 the least direct gap is only 0.70 eV, just under our limit of 0.7 eV, below which a response of third order depends strongly on the gap, and may not be converged. So the lines' areas are unsettled, and nothing that rests on them counts as a value.", "By the unsettled areas, the line of largest area, at 240 cm⁻¹ and of symmetry E, has an efficiency of 5385 × 10⁻⁹ per cm and steradian, and 26% of the area of all the transverse lines. Together, they have 20789 × 10⁻⁹ per cm and steradian.", "The line at 258 cm⁻¹ is 86% as strong as the strongest, so a small error could make them change places.", "With a least direct gap of only 0.70 eV in r²SCAN+rVV10, the Raman strengths are rough, and in our test a gap of 1.2 eV gave ZnO the wrong strongest line. They grow fast as a gap narrows, so any error in the gap shows in them, and a laser of 2.33 eV that is near the real gap, or above it, gives other strengths, by resonance.", "Polar modes are given at their transverse frequencies, with only the Raman area that is scattered within about 15 cm⁻¹ of those. Their longitudinal and oblique waves scatter at other frequencies, up to 270 cm⁻¹, and are left out of the lines, the total and the shares.", "A separate calculation of its harmonic spectrum, by frozen waves, found no imaginary mode at its own wavevectors."]}, "run_times": {"this_property": ["r²SCAN+rVV10 finite-difference Γ-point phonons with their ground state (8 atoms, 200 k-points): 6 s on one H100 GPU.", "r²SCAN DFPT permittivity and Born charges with their ground state (8 atoms, 200 k-points, further k-points of its own for the field's response): 61 s on 16 vCPUs (AMD EPYC).", "r²SCAN DFPT Raman tensors and χ⁽²⁾ with their ground state (8 atoms, 4×4×4 k-mesh, 9×9×9 k-mesh for the density and further k-points of its own for the field's response): 10 min on 16 vCPUs (AMD EPYC).", "Together these used 3.0 vCPU-hours and 6 s of an H100."]}}